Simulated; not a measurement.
{"formula": "LaZrCo10", "space_group": "Pmmm", "property": "relaxed structure and formation energy", "method": {"name": "r²SCAN", "program": "dft", "known_error": "On magnetic metals in our tests, it missed measured formation enthalpies by 0.08 eV per atom and volumes by 2% on average. Its competing phases and elements may have used any of our builds. Put on one zero, their energies agreed within 0.13 meV per atom in nine of ten, but about one magnetic run in fifty ended in another state."}, "notes": ["A learned potential took the relaxation's first steps, and DFT finished it. No distortion of lower symmetry was looked for, except any that an order of spins or orbitals brings, so the crystal may be unstable against one.", "The hull is built from a list of measured and predicted phases of these elements, in the same method. Most of those were relaxed by a learned potential and then loosely by DFT, which in a few left the potential's cell as it was.", "In our tests the cohesive energies of 22 transition metals missed by 0.4 eV per atom on average, and a compound carries its elements' errors in proportion.", "The states at the Fermi level are averaged over about 0.1 eV.", "A label such as Co1 counts that element's sites, in the structure's order.", "Our list of phases has no other structure of this formula, so none was compared.", "r²SCAN puts the magnetic metals Cr, Fe and Co too low in energy beside many of their compounds, so one that has been made can seem unstable, most of all where that element is among its competing phases. In our tests, the formation energies of CoSb, Co₂P, Zr₂Co, HfCo₂, FeGe, FeSi and Cr₃Si lay about 0.1 to 0.2 eV per atom above measured ones, but those of Pt's alloys with Cr or Fe (CrPt₃, FePt, FePt₃ and Fe₃Pt) lay about as far below.", "r²SCAN can give a metal moments that are too large, or that the real one lacks, and can choose the wrong order."], "values": {"formation_energy_eV_per_atom": -0.023, "energy_above_hull_meV_per_atom": 68, "cohesive_energy_eV_per_atom": 4.76, "band_gap_eV": 0.0, "states_at_fermi_level_per_eV_per_atom": 0.71, "unenhanced_sommerfeld_coefficient_mJ_per_K2_per_mol_of_atoms": 1.67, "density_g_per_cm3": 8.22, "volume_Å3_per_atom": 13.8, "magnetic_order": "ferromagnetic", "kind_of_order_is_decided_in_this_method": true, "net_moment_μB_per_formula_unit": 14.93, "dimensions_of_bonding": 3, "is_polar": false, "nearest_neighbours_Å": {"Co–Co": 2.36, "Zr–Co": 2.7, "La–Co": 2.93}, "neighbours": {"La": "18 Co at 2.93 to 3.26 Å and 2 La at 3.93 Å", "Zr": "18 Co at 2.70 to 3.12 Å", "Co1": "8 Co (4 at 2.36 and 4 at 2.40 Å) and 4 Zr at 3.12 Å [icosahedron]", "Co2": "8 Co (4 at 2.56 and 4 at 2.57 Å) and 4 La at 3.12 Å [distorted icosahedron]", "Co3": "9 Co at 2.36 to 2.80 Å, 2 Zr at 2.76 Å and 1 La at 3.03 Å", "Co4": "8 Co (4 at 2.38, 2 at 2.56 and 2 at 2.80 Å), 1 Zr at 2.70 Å and 2 La at 2.93 Å", "Co5": "8 Co at 2.36 to 2.57 Å, 2 Zr at 3.08 Å and 2 La at 3.26 Å [icosahedron]"}, "shortest_distances_of_other_pairs_Å": {"Zr–Zr": 3.93}, "lowest_mixture_of_other_formulas": [{"formula": "Zr6Co23", "space_group": "Fm-3m", "share_of_atoms": 0.403, "formation_energy_eV_per_atom": -0.195, "structure_is_from": "the Materials Project"}, {"formula": "LaCo13", "space_group": "Fm-3c", "share_of_atoms": 0.369, "formation_energy_eV_per_atom": -0.012, "structure_is_from": "the Materials Project"}, {"formula": "LaCo3", "space_group": "R-3m", "share_of_atoms": 0.228, "formation_energy_eV_per_atom": -0.036, "structure_is_from": "Alexandria"}], "energy_above_that_mixture_meV_per_atom": 68}, "structure": {"cell": {"a": 3.932, "b": 4.849, "c": 8.684}, "sites": [["La", "1a", 0, 0, 0], ["Zr", "1g", 0, 0.5, 0.5], ["Co", "1d", 0.5, 0, 0.5], ["Co", "1f", 0.5, 0.5, 0], ["Co", "2q", 0, 0, 0.3492], ["Co", "2r", 0, 0.5, 0.189], ["Co", "4v", 0.5, 0.2569, 0.2635]], "relaxed_in": "r²SCAN", "before_relaxation": {"source": "a calculated one from the Alexandria database", "space_group": "Pmmm", "cell": {"a": 3.969, "b": 4.883, "c": 8.517}, "sites": [["La", "1a", 0, 0, 0], ["Zr", "1g", 0, 0.5, 0.5], ["Co", "1d", 0.5, 0, 0.5], ["Co", "1f", 0.5, 0.5, 0], ["Co", "2q", 0, 0, 0.3445], ["Co", "2r", 0, 0.5, 0.1819], ["Co", "4v", 0.5, 0.2596, 0.2634]]}}, "notes_on_the_results": {"notes": ["The formation energy is relative to double hcp La, ω-Zr (lower in r²SCAN than its usual form) and ferromagnetic fcc Co (lower in r²SCAN than its usual form)."]}, "run_times": {"relaxation_and_ground_state": ["The learned potential PET-OMat, first guess at the structure, which DFT may not use (12 atoms): 21 s on 4 vCPUs (Intel Xeon).", "r²SCAN single point (12 atoms, 60 k-points, spin-polarised): 61 s on 4 vCPUs (Intel Xeon).", "r²SCAN single point, 2 runs (spin-polarised, light settings): 66 s (12 atoms, 280 k-points) and 24 min (24 atoms, 144 k-points) on 16 vCPUs (Intel Xeon).", "r²SCAN relaxation, 5 runs (spin-polarised): from 39 s (12 atoms, 252 k-points, 7 steps) to 2.5 min (24 atoms, 128 k-points, 7 steps) on 16 vCPUs (Intel Xeon), summing to 5.7 min.", "r²SCAN single point (12 atoms, 280 k-points, light settings): 21 s on 4 vCPUs (Intel Xeon).", "r²SCAN single point, 36 runs (spin-polarised): from 12 s (12 atoms, 280 k-points, light settings) to 3.0 min (24 atoms, 252 k-points) on 16 vCPUs (Intel Xeon), summing to 29 min.", "r²SCAN single point with band energies (12 atoms, 504 k-points, bands at 236 k-points, spin-polarised): 59 s on 16 vCPUs (Intel Xeon).", "Together these used 16 vCPU-hours."]}}